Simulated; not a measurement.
{"formula": "CaGaO(BO3)", "space_group": "Ccc2", "property": "Pockels effect", "method": {"name": "r²SCAN perturbation theory for χ⁽²⁾, the Raman tensors, the Born charges and the vibrations at Γ, in a clamped cell at 0 K and at low optical frequency", "program": "The DFT code, with our own scripts for combining those by Veithen, Gonze and Ghosez's formula", "known_error": "In our tests on ten bulk crystals with gaps over 1.5 eV in r²SCAN, a main entry was typically 16% from the measured one and 0.6 to 1.3 times it, but three or four times off against films of AlN and GaN, and other entries were rougher."}, "notes": ["r is in Voigt's notation, with x, y and z along a, b and c. Symmetry gives the entries that aren't listed, and all change sign in the inverted crystal.", "Each largest value is over all polarisations of the light and directions of the field. The field's sense, which isn't given, is the one that makes r positive, and its parts' signs follow that.", "A field E changes the refractive index n by −n³rE/2.", "The remaining notes are on the crystal's structure and ground state.", "The gap in r²SCAN is typically 20 to 30% too narrow, by our tests."], "structure": {"cell": {"a": 8.302, "b": 15.485, "c": 5.846}, "sites": [["Ca", "8d", 0.1421, 0.0909, 0], ["Ga", "8d", 0.0178, 0.2941, 0.2731], ["B", "8d", 0.24, 0.3917, 0.5401], ["O", "8d", 0.0368, 0.2288, 0.0182], ["O", "8d", 0.129, 0.0569, 0.5735], ["O", "8d", 0.1528, 0.3701, 0.7333], ["O", "8d", 0.1971, 0.3641, 0.3229]], "relaxed_in": "r²SCAN", "starting_structure": "a measured one from the Crystallography Open Database"}, "values": {"largest_r_pm_per_V": 1.17, "largest_n3r_pm_per_V": 5.53, "largest_n3r_over_the_permittivity_along_the_field_pm_per_V": 0.69, "of_the_largest_r": {"light_polarised": "along c", "field": "along c", "electrons_part_pm_per_V": 0.43, "ions_part_pm_per_V": 0.74, "clamped_permittivity_along_the_field": 8.02, "vibrations_that_give_most": [{"frequency_cm-1": 95, "part_pm_per_V": 0.36, "kinetic_energy": "52% on O and 42% on Ga"}, {"frequency_cm-1": 230, "part_pm_per_V": 0.25, "kinetic_energy": "71% on O and 13% on Ca"}, {"frequency_cm-1": 208, "part_pm_per_V": 0.18, "kinetic_energy": "63% on O and 33% on Ca"}]}, "r_pm_per_V": {"r33": 1.17, "r23": -0.67, "r42": -0.6, "r13": -0.51, "r51": -0.49}, "electrons_parts_pm_per_V": {"r33": 0.43, "r23": -0.23, "r42": -0.21, "r13": -0.33, "r51": -0.32}, "ions_parts_pm_per_V": {"r33": 0.74, "r23": -0.44, "r42": -0.39, "r13": -0.18, "r51": -0.17}, "refractive_indices_for_light_polarised": {"along a": 1.644, "along b": 1.617, "along c": 1.678}}, "ground_state": {"method": "r²SCAN", "program": "dft", "energy_above_hull_meV_per_atom": 10, "magnetic_order": "none"}, "notes_on_the_results": {"notes": ["The electrons' response keeps r²SCAN's own gap, which is about 4.7 eV on its k-mesh, though a mesh can miss the band edges. The cell is clamped, as above its acoustic resonances, so the part that a piezoelectric strain adds is left out.", "The product n³r is largest for about the same light and field as r.", "The ratio of n³r to the clamped permittivity along the field is largest for about the same light and field as r."]}, "run_times": {"this_property": ["r²SCAN DFPT Raman tensors and χ⁽²⁾ with their ground state (28 atoms, 12 k-points, 36-point k-mesh for the density and further k-points of its own for the field's response): 2.4 min on 16 vCPUs (AMD EPYC).", "r²SCAN DFPT Γ-point phonons, permittivity and Born charges with their ground state (28 atoms, 24 k-points, further k-points of its own for the field's response): 82 s on 16 vCPUs (AMD EPYC).", "Together these used 59 vCPU-minutes."]}}